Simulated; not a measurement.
{"formula": "YCu6Zn6", "space_group": "Immm", "property": "orbital make-up of the electronic states", "method": {"name": "r²SCAN, with Löwdin's projections of the states", "program": "our DFT code", "known_error": "In our tests on 61 crystals, our DFT code and VASP agreed within 0.05 eV on a centre and 1 point on a share nine times in ten, but another choice of orbitals often changes a share by 10 to 60% of itself, and typically moves a centre by 0.1 eV, or by 0.3 for an early metal's d and 0.7 for a metal's p."}, "notes": ["Our DFT code projects the states on free atoms' orbitals, made orthogonal by Löwdin's method, and our own script averages over energy, so counts and shares are approximate.", "A shell's centre is the mean energy of the middle 80% of its filled states, over all its element's atoms, and its marks are the means around their 10% and 90% points. Its count includes its share of the bonds, so a formally empty shell has one too.", "In our tests against measurement (in arXiv:1505.05245 and arXiv:2007.11150), r²SCAN put the d states of Zn and Cd 1.6 to 3.2 eV too high.", "Energies are from the Fermi level, and states are counted down to −12 eV, or −17 for Y 4d and Zn 3d. A shell may have gaps between its marks, so its centre is a mean and needn't be a level. Weight in a distant band can pull a mark far out, and the centre too.", "Densities of states are of both spins, and are converged to about 5%, except beside narrow peaks and in dips. Those at the Fermi level are averaged over about 0.1 eV, so beside a steep edge they take in its tail.", "The d shell of Y is wide enough to take in part of the neighbours' states, so its weight in the filled states and at the Fermi level can be too high."], "caution": "Some of these results are doubtful; see the notes after them.", "values": {"filled_shells": {"Y 4d": {"electrons_per_atom": 2.7, "centre_eV": -2.47, "lower_mark_eV": -6.4, "upper_mark_eV": -0.2}, "Cu 3d": {"electrons_per_atom": 9.8, "centre_eV": -3.28, "lower_mark_eV": -4.5, "upper_mark_eV": -2.3}, "Zn 3d": {"electrons_per_atom": 10.0, "centre_eV": -7.56, "lower_mark_eV": -8.0, "upper_mark_eV": -7.1}}, "states_at_the_fermi_level_per_eV_per_atom": 0.39, "mean_states_per_eV_per_atom_in_ranges_from_the_fermi_level": {"−1.5 to 0 eV": 0.37, "−0.3 to 0 eV": 0.37, "0 to 0.3 eV": 0.43, "0 to 1.5 eV": 0.3}, "shares_at_the_fermi_level_percent": {"Y 4d": 28, "Cu 3d": 12, "Zn 3d": 1, "the rest": 59}, "states_at_the_fermi_level_per_eV_per_atom_of_its_element": {"Y 4d": 1.42, "Cu 3d": 0.1, "Zn 3d": 0.008}}, "structure": {"cell": {"a": 4.855, "b": 8.561, "c": 8.687}, "sites": [["Y", "2a", 0, 0, 0], ["Cu", "4h", 0, 0.2757, 0.5], ["Cu", "8k", 0.25, 0.25, 0.25], ["Zn", "4g", 0, 0.3484, 0], ["Zn", "4i", 0, 0, 0.352], ["Zn", "4j", 0.5, 0, 0.2093]], "relaxed_in": "r²SCAN", "starting_structure": "a calculated one from the Alexandria database"}, "ground_state": {"method": "r²SCAN", "program": "our DFT code", "energy_above_hull_meV_per_atom": 20, "magnetic_order": "none"}, "notes_on_the_results": {"notes": ["Within 1.5 eV of the Fermi level the density of states, per eV and atom and averaged over about 0.1 eV, is highest (0.47) at +0.25 eV. Within 1.5 eV of the Fermi level it is lowest (0.19) at +1.40 eV.", "The rest of the states lies in shells that aren't named, such as most elements' outer s, or in no orbital, as between the atoms. At the Fermi level it is so large that the named shells are a poor description. Most metals' empty p shells aren't projected on, so their neighbours' counts and shares take in part of that weight."]}, "run_times": {"this_property": ["Our DFT code, r²SCAN single point with density of states (13 atoms, 9×9×9 k-mesh, 16×16×16 k-mesh for the density of states): 74 s on 16 vCPUs (AMD EPYC)."]}}